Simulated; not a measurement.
{"material": "amorphous SiO₂/largely crystalline HfO₂ with an oxide layer of 75% La and 25% Sm", "family": "dipole layers between amorphous silica and largely crystalline hafnia", "design": {"dopant": "La", "codopant": "Sm", "share": 25}, "added_cations_1e14_per_cm2": {"La": 5.44, "Sm": 1.81}, "method": "Learned potentials made this structure. NEP89 quenched the two films, and PET-MAD relaxed them, and then, with every mass set to 25 u, melted the middle of the stack at 5000 K, held it at 3200 K for 4.5 ps, cooled it to 1400 K in 9 ps and then to 100 K, and relaxed it. r²SCAN in our DFT code at 500 eV (PAW, Γ point, dipole correction) then relaxed it for up to 12 steps, towards 0.12 eV/Å. Atoms tagged 0 stayed where the potentials put them, and those tagged 2 moved as one body. The undoped stacks' and crystalline oxides' values were calculated beforehand in our DFT code, with the same PAW files. A threshold shift is the vacuum step of a blank, which is the same stack with a layer of HfO₂, less this stack's. The learned potential is poor for open 4f shells, so it melted Y in place of Sm, and only the DFT relaxation tells the two apart. There Sm is trivalent, with its 4f electrons held in the core, so their levels are left out of the gap.", "check_against_measurements": "This method missed its check: for six elements, differences between mean shifts were 0.32 V off, where 0.25 was allowed and predicting no change gives 0.44. That supports a large change's direction, and not its size. The other quantities are unchecked. No measured shift was compared for Sm.", "limits": "There is no silicon channel, gate metal or fixed charge, and the layer was put at the interface by hand. The potentials have no explicit long-range electrostatics. PET-MAD's energies favour large dipoles more than r²SCAN's do, so it probably exaggerates differences between layers. The slab's free faces can set its gap. The melt's height is fixed by an assumed volume for each oxide, which the added thickness mostly repeats.", "note": "This is one small glass. Its step scatters from glass to glass by 0.6 to 1.2 V, depending on the layer, so only the mean of many is a prediction. A state's shares are as our DFT code divides it among the atoms, and another division would give other shares.", "caution": "Some of these results are doubtful; see the notes after them.", "zero_of_the_shifts": "The blank only adds HfO₂ to HfO₂, which should shift nothing, yet its vacuum step lies 0.26 ± 0.05 V from that of the stack with no layer, for an unknown cause. So the zero of these shifts is unsure by about that much, and those from the blank were mostly more negative than the measured ones.", "threshold_shift_of_all_cells_V": {"mean": -0.629, "standard_error": 0.072, "cells": 127, "mean_from_the_stack_with_no_layer": -0.373}, "r2SCAN": {"vacuum_step_hafnia_less_silica_eV": -1.829, "slab_gap_eV": 3.703, "highest_filled_state_shares": {"O": 0.95, "Si": 0.02, "Hf": 0.0, "La": 0.01, "Sm": 0.02}, "lowest_empty_state_shares": {"O": 0.42, "Si": 0.0, "Hf": 0.56, "La": 0.03, "Sm": 0.0}, "threshold_shift_V": 0.553, "largest_force_left_eV_per_angstrom": 0.081, "dopants": {"La": {"effective_coordination_number": 5.81, "oxygen_bond_angstrom": 2.448, "share_of_its_oxygens_on_Si": 0.37, "share_of_its_oxygens_on_Hf": 0.6}, "Sm": {"effective_coordination_number": 5.96, "oxygen_bond_angstrom": 2.367, "share_of_its_oxygens_on_Si": 0.64, "share_of_its_oxygens_on_Hf": 0.45}}, "Si_O_Si_bridges": 42, "oxygens_on_one_Si": 12, "O_O_bonds": 0}, "structure_from_the_learned_potentials": {"cell_angstrom": [10.5, 10.5, 30.0], "elements": "O O O O O O Si O Si Si Si O O O O O Si Si Si O O O O O O Si Si Si O O O Si O O O O Si O O O O Si O O O O Si Si O O Si Si O O Si O O O O O Si Si Si Si O O O Si O O O Si O O Hf O O Hf Hf Hf O O O Hf O O O O Hf O O O Hf O O Hf O O O O Hf O Hf O O Hf O O O O O O Hf Hf Hf O Hf Hf O O O Hf Hf O Hf O O O Hf O Hf O O O O O O O O Hf Hf O O Hf La Sm O O O O O O O O La La La La O O O O La Sm", "tags": "01000110010010111010110110011101111010000110111101110000110000011010101022221112112112212212212122211122122221112211111112221112121121212122221111111111111111111111", "positions_angstrom": [[2.609, 7.785, 8.474], [7.912, 10.44, 12.662], [5.663, 5.964, 8.691], [4.306, 8.141, 6.526], [8.296, 1.01, 6.362], [9.404, 6.055, 12.229], [7.494, 9.982, 15.792], [8.242, 5.737, 7.686], [5.286, 4.387, 8.625], [9.206, 2.256, 11.412], [10.488, 8.053, 6.64], [6.395, 3.799, 7.615], [7.35, 9.437, 17.321], [2.153, 3.563, 5.906], [5.504, 3.675, 10.055], [1.201, 9.638, 9.832], [2.434, 3.864, 12.005], [8.825, 5.439, 6.199], [1.211, 8.066, 9.345], [3.838, 4.085, 7.963], [5.283, 1.094, 10.552], [1.519, 4.434, 13.24], [0.274, 1.742, 6.196], [7.248, 1.089, 16.032], [6.592, 8.138, 12.47], [6.728, 1.001, 6.692], [0.624, 3.317, 6.44], [6.281, 7.859, 14.041], [8.087, 6.792, 9.882], [9.954, 0.806, 10.931], [6.477, 1.127, 8.32], [5.894, 0.103, 9.451], [2.518, 2.29, 12.371], [6.936, 9.636, 10.234], [3.886, 4.606, 12.269], [6.797, 8.0, 7.71], [0.887, 3.304, 9.564], [1.538, 8.068, 6.122], [9.853, 0.628, 8.39], [2.889, 5.972, 6.45], [6.051, 10.086, 6.269], [4.995, 3.964, 13.264], [1.429, 1.759, 9.477], [4.785, 4.361, 5.546], [2.864, 9.616, 16.603], [1.95, 4.161, 10.451], [7.133, 5.234, 14.867], [0.398, 0.532, 9.616], [9.567, 6.902, 5.902], [10.01, 3.317, 10.454], [7.518, 9.24, 11.698], [9.361, 7.001, 10.952], [9.976, 4.324, 5.87], [4.895, 9.647, 8.59], [7.15, 6.618, 8.503], [6.222, 2.207, 5.709], [3.04, 2.62, 16.655], [0.519, 7.173, 10.535], [7.487, 4.775, 5.436], [0.604, 3.731, 7.994], [3.409, 4.463, 6.429], [5.507, 8.925, 7.272], [6.265, 3.812, 5.995], [6.045, 2.463, 10.999], [4.827, 7.281, 14.322], [0.049, 7.833, 8.291], [0.669, 0.778, 14.927], [2.859, 7.511, 6.89], [7.665, 2.347, 10.922], [9.984, 9.557, 6.291], [9.02, 8.551, 11.45], [9.77, 0.587, 6.783], [8.793, 3.68, 22.549], [1.8, 8.931, 22.556], [7.044, 10.345, 23.035], [3.544, 1.285, 24.564], [5.488, 2.199, 17.801], [3.531, 6.116, 19.264], [1.794, 3.37, 20.489], [5.295, 2.432, 24.137], [0.561, 3.449, 15.603], [9.005, 9.814, 15.215], [3.549, 8.976, 24.515], [1.549, 4.003, 17.256], [4.952, 7.509, 18.608], [1.797, 6.209, 22.747], [7.046, 6.536, 24.559], [3.509, 7.508, 20.73], [7.045, 5.095, 23.033], [1.796, 3.681, 22.552], [1.313, 2.411, 18.633], [5.298, 3.678, 22.55], [3.545, 10.344, 23.038], [6.957, 4.787, 20.973], [8.795, 8.929, 22.553], [5.357, 3.479, 20.331], [0.047, 6.536, 24.561], [5.294, 0.958, 22.749], [7.046, 1.286, 24.559], [9.483, 2.199, 13.006], [1.804, 8.773, 20.393], [7.181, 2.456, 19.846], [8.794, 2.433, 24.134], [3.547, 3.727, 24.509], [7.462, 6.856, 14.737], [1.798, 7.68, 24.139], [1.796, 0.959, 22.748], [0.045, 1.287, 24.562], [3.547, 6.534, 24.56], [6.392, 9.252, 14.873], [1.086, 7.734, 15.03], [10.329, 2.406, 20.669], [0.046, 10.346, 23.037], [3.546, 5.095, 23.033], [0.084, 6.196, 19.104], [9.211, 1.544, 17.702], [7.142, 0.904, 18.242], [4.764, 3.784, 16.783], [3.619, 4.83, 20.921], [1.816, 4.864, 19.16], [8.78, 5.132, 18.943], [5.296, 7.681, 24.135], [1.796, 2.432, 24.137], [0.045, 8.977, 24.512], [5.13, 8.746, 20.308], [3.455, 10.035, 20.786], [3.597, 2.399, 20.185], [8.795, 0.956, 22.747], [10.326, 0.983, 19.31], [5.294, 8.93, 22.55], [8.988, 8.712, 20.406], [7.071, 8.051, 20.349], [5.296, 6.207, 22.744], [5.603, 10.364, 19.207], [7.043, 8.978, 24.509], [8.468, 4.342, 14.982], [7.046, 3.729, 24.511], [5.116, 4.718, 18.767], [0.043, 3.728, 24.508], [0.045, 5.096, 23.034], [8.796, 7.681, 24.138], [8.796, 6.208, 22.747], [0.102, 10.095, 20.96], [8.674, 3.809, 20.439], [10.42, 5.673, 14.271], [9.236, 2.172, 15.362], [0.362, 5.632, 17.143], [1.909, 7.42, 18.732], [1.285, 10.137, 18.796], [5.63, 2.675, 12.531], [0.156, 7.55, 20.712], [4.372, 3.517, 14.7], [6.249, 4.938, 13.554], [6.298, 5.076, 16.27], [7.177, 6.794, 18.119], [0.526, 9.338, 16.562], [3.472, 0.764, 18.283], [10.112, 10.158, 13.111], [3.262, 5.24, 17.03], [0.017, 4.89, 20.887], [9.307, 7.787, 18.568], [8.488, 0.001, 19.638], [3.274, 7.51, 15.891], [2.161, 2.375, 14.494]]}, "structure_after_r2SCAN": {"cell_angstrom": [10.5, 10.5, 30.0], "elements": "O O O O O O Si O Si Si Si O O O O O Si Si Si O O O O O O Si Si Si O O O Si O O O O Si O O O O Si O O O O Si Si O O Si Si O O Si O O O O O Si Si Si Si O O O Si O O O Si O O Hf O O Hf Hf Hf O O O Hf O O O O Hf O O O Hf O O Hf O O O O Hf O Hf O O Hf O O O O O O Hf Hf Hf O Hf Hf O O O Hf Hf O Hf O O O Hf O Hf O O O O O O O O Hf Hf O O Hf La Sm O O O O O O O O La La La La O O O O La Sm", "tags": "01000110010010111010110110011101111010000110111101110000110000011010101022221112112112212212212122211122122221112211111112221112121121212122221111111111111111111111", "positions_angstrom": [[2.609, 7.785, 8.474], [7.829, 10.54, 12.602], [5.663, 5.964, 8.691], [4.306, 8.141, 6.526], [8.296, 1.01, 6.362], [9.251, 6.051, 12.114], [6.967, 10.462, 15.676], [8.242, 5.737, 7.686], [5.286, 4.387, 8.625], [9.149, 2.304, 11.331], [10.488, 8.053, 6.64], [6.395, 3.799, 7.615], [6.678, 9.928, 17.181], [2.153, 3.563, 5.906], [5.457, 3.676, 10.046], [1.206, 9.674, 9.804], [2.324, 4.093, 11.908], [8.825, 5.439, 6.199], [1.209, 8.096, 9.342], [3.838, 4.085, 7.963], [5.262, 1.098, 10.588], [1.417, 4.722, 13.115], [0.274, 1.742, 6.196], [6.653, 1.562, 15.879], [6.365, 8.358, 12.327], [6.728, 1.001, 6.692], [0.624, 3.317, 6.44], [5.964, 8.243, 13.89], [8.066, 6.873, 9.848], [9.929, 0.842, 10.931], [6.477, 1.127, 8.32], [5.873, 0.134, 9.444], [2.395, 2.523, 12.278], [6.999, 9.71, 10.138], [3.803, 4.783, 12.086], [6.797, 8.0, 7.71], [0.851, 3.338, 9.546], [1.538, 8.068, 6.122], [9.853, 0.628, 8.39], [2.889, 5.972, 6.45], [6.051, 10.086, 6.269], [4.871, 4.196, 13.144], [1.418, 1.799, 9.512], [4.785, 4.361, 5.546], [2.473, 10.212, 16.441], [1.844, 4.326, 10.354], [6.852, 5.666, 14.743], [0.389, 0.565, 9.626], [9.567, 6.902, 5.902], [9.938, 3.344, 10.362], [7.467, 9.337, 11.634], [9.313, 7.075, 10.912], [9.976, 4.324, 5.87], [4.895, 9.647, 8.59], [7.15, 6.618, 8.503], [6.222, 2.207, 5.709], [2.61, 3.238, 16.544], [0.476, 7.255, 10.556], [7.487, 4.775, 5.436], [0.604, 3.731, 7.994], [3.409, 4.463, 6.429], [5.507, 8.925, 7.272], [6.265, 3.812, 5.995], [5.995, 2.496, 11.016], [4.513, 7.659, 14.174], [0.049, 7.833, 8.291], [0.294, 1.074, 14.974], [2.859, 7.511, 6.89], [7.603, 2.355, 10.876], [9.984, 9.557, 6.291], [8.944, 8.58, 11.51], [9.77, 0.587, 6.783], [8.199, 4.354, 22.262], [1.206, 9.605, 22.269], [6.449, 11.019, 22.747], [2.949, 1.959, 24.276], [4.978, 2.888, 17.749], [2.96, 6.756, 18.978], [1.223, 4.026, 20.232], [4.701, 3.106, 23.85], [0.188, 3.88, 15.402], [8.544, 10.36, 15.28], [2.954, 9.65, 24.227], [1.084, 4.587, 17.017], [4.363, 8.162, 18.317], [1.202, 6.883, 22.459], [6.452, 7.21, 24.271], [2.907, 8.146, 20.444], [6.451, 5.769, 22.746], [1.202, 4.356, 22.264], [0.746, 3.037, 18.405], [4.704, 4.352, 22.263], [2.95, 11.018, 22.75], [6.386, 5.447, 20.68], [8.201, 9.603, 22.265], [4.807, 4.11, 20.042], [-0.548, 7.21, 24.273], [4.699, 1.632, 22.461], [6.451, 1.96, 24.272], [9.402, 2.367, 12.916], [1.211, 9.399, 20.129], [6.633, 3.06, 19.696], [8.2, 3.107, 23.847], [2.952, 4.401, 24.221], [7.138, 7.304, 14.664], [1.203, 8.354, 23.851], [1.201, 1.633, 22.461], [-0.55, 1.961, 24.274], [2.953, 7.208, 24.272], [6.001, 9.692, 14.634], [0.675, 8.378, 14.653], [9.758, 3.046, 20.445], [-0.549, 11.02, 22.75], [2.951, 5.769, 22.745], [-0.495, 6.788, 18.814], [8.579, 2.229, 17.579], [6.565, 1.511, 18.057], [4.318, 4.396, 16.586], [3.036, 5.5, 20.64], [1.262, 5.51, 18.889], [8.217, 5.747, 18.643], [4.702, 8.355, 23.847], [1.201, 3.106, 23.849], [-0.55, 9.651, 24.225], [4.555, 9.356, 20.046], [2.853, 10.67, 20.503], [3.017, 3.066, 19.97], [8.201, 1.63, 22.459], [9.747, 1.627, 19.095], [4.699, 9.604, 22.262], [8.393, 9.311, 20.138], [6.486, 8.643, 20.087], [4.702, 6.881, 22.457], [5.036, 11.007, 19.044], [6.448, 9.652, 24.222], [8.188, 4.8, 14.857], [6.451, 4.403, 24.223], [4.581, 5.41, 18.524], [-0.552, 4.402, 24.22], [-0.549, 5.77, 22.746], [8.202, 8.355, 23.85], [8.202, 6.882, 22.459], [-0.486, 10.716, 20.693], [8.09, 4.443, 20.165], [10.226, 5.988, 14.121], [8.807, 2.514, 15.187], [-0.132, 6.22, 16.836], [1.303, 8.073, 18.42], [0.707, 10.773, 18.554], [5.6, 2.874, 12.533], [-0.426, 8.161, 20.433], [4.194, 3.83, 14.583], [6.022, 5.299, 13.415], [5.963, 5.542, 16.115], [6.592, 7.402, 17.837], [0.041, 9.64, 16.544], [2.911, 1.384, 18.12], [9.988, 10.278, 13.197], [2.778, 5.872, 16.733], [-0.561, 5.535, 20.593], [8.766, 8.408, 18.278], [7.907, 0.605, 19.419], [2.922, 8.198, 15.635], [1.845, 2.631, 14.401]]}, "notes_on_the_results": {"known_limit": "Where our DFT code holds a lanthanide's 4f shell in the core, it uses pslibrary's PAW files with an added f projector. That projector was set by agreement with VASP, so a repeat in VASP isn't wholly independent. "}, "run_times": ["melt and quench of 2 cells with the learned potential PET-MAD, 64 runs (164 atoms): 2,258 to 6,462 s each on 4 vCPUs (AMD EPYC, Intel Xeon).", "r²SCAN relaxation in our DFT code, 128 runs (164 atoms): 135 to 974 s each on 16 vCPUs (AMD EPYC, Intel Xeon).", "HSE06 single point in our DFT code, 4 runs (164 atoms): 419 to 680 s each on 16 vCPUs (AMD EPYC, Intel Xeon)."]}